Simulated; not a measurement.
{"formula": "UNF", "space_group": "P4/nmm", "property": "effective masses", "method": {"name": "r²SCAN without spin–orbit coupling or phonons, as the bare bands' conductivity masses, averaged over each edge's carriers at 300 K", "program": "The DFT code and BoltzTraP2 26.3.1"}, "notes": ["A carrier's mass is the harmonic mean over directions.", "The distance to the next band is the least at one k-point, among the states within 0.1 eV of the edge.", "The moments are held in their order, which a real crystal may have lost at 300 K. Another order, even of nearly the same energy, can halve or double a heavy mass.", "Values are capped at 50 mₑ. A heavier mass is only rough, and the interpolation's noise can make it far too light.", "In reality an actinide's 5f bands are much changed by spin–orbit coupling and by correlation, which are left out, so the figures for any edge that is made of them are only a rough guide.", "The remaining notes are on the crystal's structure and ground state.", "A partly filled 5f shell has several states in r²SCAN, and a calculation can end in one that is up to 0.1 eV per atom above the lowest, with another gap and another ranking of the magnetic orders. In our tests against measurement, r²SCAN bound U₂N₃ too strongly, by 0.12 to 0.15 eV per atom, though it had UN's formation energy right.", "The ground state's moments on uranium are the spins alone, without the orbital moments that spin–orbit coupling brings. The real moments on uranium, and their order, may be quite different, or they may vanish.", "r²SCAN puts the filled 5f levels of uranium too high and the empty ones too low, so the real gap may be much wider than r²SCAN's, as it was by 1.5 to 2 eV in our tests of three dioxides.", "The ground state's two gaps alone don't show whether spin–orbit coupling has inverted the bands.", "With spin–orbit coupling a gap in r²SCAN is usually too narrow, unless the bands are inverted, so it needn't be nearer the real one than the gap without.", "r²SCAN can choose the wrong magnetic order, or give one to a crystal that really has none."], "caution": "Some of these results are doubtful; see the notes after them.", "structure": {"origin_choice": 2, "cell": {"a": 3.922, "c": 5.737}, "sites": [["U", "2c", 0.25, 0.25, 0.2014], ["N", "2a", 0.75, 0.25, 0], ["F", "2b", 0.75, 0.25, 0.5]], "relaxed_in": "r²SCAN", "starting_structure": "a guess, made by putting other elements into another crystal's structure, and relaxing or resizing it with learned potentials"}, "values": {"electron_mass_mₑ": 7.1, "electron_masses_by_direction_mₑ": {"in the ab plane": 4.8, "along c": "over 50"}, "electron_density_of_states_mass_mₑ": 11, "effective_density_of_conduction_states_at_300_K_per_cm3": 9.1e+20, "distance_to_the_next_conduction_band_of_its_spin_eV": 0.0, "hole_mass_mₑ": 19, "hole_masses_by_direction_mₑ": {"in the ab plane": 13, "along c": "over 50"}, "hole_density_of_states_mass_mₑ": 27, "effective_density_of_valence_states_at_300_K_per_cm3": 3.5e+21, "distance_to_the_next_valence_band_of_its_spin_eV": 0.0}, "ground_state": {"method": "r²SCAN", "program": "dft", "energy_above_hull_meV_per_atom": 0, "magnetic_order": "antiferromagnetic"}, "notes_on_the_results": {"notes": ["Electrons: 4.75 mₑ in the ab plane and 400 along c, with a harmonic mean of 7.08. Their density-of-states mass, with all bands and valleys, is 10.9 mₑ. Two bands of one spin meet at the edge, to within 5 meV.", "Holes: 12.7 mₑ in the ab plane and 3700 along c, with a harmonic mean of 19.1. Their density-of-states mass, with all bands and valleys, is 26.8 mₑ. At the edge's own wavevector, the next band of its spin lies 0.07 eV lower. Among the states within 0.1 eV of the edge, that vertical distance falls to zero.", "HSE06 puts a band edge in another valley, so the masses may differ from these.", "The gap of these bands, 0.52 eV, is well under HSE06's, 2.44, so their edges may be other states than the real ones, or have other shapes.", "The magnetic cell is twice as large as the crystal's primitive cell. That folds the bands, so the next band can be the same one, brought from another wavevector."], "on_the_method": {"known_error": "We have no test on magnets or on bands as narrow as its electrons' and holes', whose masses depend strongly on the functional, and whose real carriers often hop as small polarons."}}, "run_times": {"this_property": ["r²SCAN single point with band energies, 5 runs (12 atoms, 256 k-points, spin-polarised): from 11 s (bands at 216 k-points) to 49 s (bands at 320 k-points) on 16 vCPUs, summing to 2.1 min.", "r²SCAN single point with band energies (12 atoms, 256 k-points, bands at 2 k-points, spin-polarised): 24 s on 4 vCPUs (Intel Xeon).", "BoltzTraP2, band interpolation and Boltzmann transport (12 atoms, 16 bands, 487 irreducible k-points): 8 s on 4 vCPUs (Intel Xeon).", "Together these used 35 vCPU-minutes."]}}